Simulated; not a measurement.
{"formula": "Rb6OBr3", "space_group": "R-3c", "property": "relaxed structure and formation energy", "method": {"name": "r²SCAN+rVV10", "program": "dft"}, "notes": ["A learned potential took the relaxation's first steps, and DFT finished it. No distortion of lower symmetry was looked for, except any that an order of spins or orbitals brings, so the crystal may be unstable against one.", "The formation energy is relative to bcc Rb, O₂ molecules and solid Br₂.", "Our list of phases has no other structure of this formula, so none was compared.", "r²SCAN+rVV10 can choose the wrong magnetic order, or give one to a crystal that really has none."], "structure": {"cell": {"a": 13.031, "c": 15.804}, "sites": [["Rb", "36f", 0.0264, 0.18, 0.3992], ["O", "6b", 0, 0, 0], ["Br", "18e", 0.3764, 0, 0.25]], "relaxed_in": "r²SCAN+rVV10", "before_relaxation": {"source": "a calculated one from the Alexandria database", "space_group": "R-3c", "cell": {"a": 13.491, "c": 16.228}, "sites": [["Rb", "36f", 0.0274, 0.1795, 0.4015], ["O", "6b", 0, 0, 0], ["Br", "18e", 0.3736, 0, 0.25]]}}, "values": {"formation_energy_eV_per_atom": -1.534, "energy_above_hull_meV_per_atom": 12, "cohesive_energy_eV_per_atom": 2.76, "band_gap_eV": 0.59, "gap_is_direct": false, "least_direct_gap_eV": 0.81, "density_g_per_cm3": 3.29, "volume_Å3_per_atom": 38.73, "magnetic_order": "antiferromagnetic", "kind_of_order_is_decided_in_this_method": true, "net_moment_μB_per_formula_unit": 0.0, "dimensions_of_bonding": 3, "is_polar": false, "nearest_neighbours_Å": {"Rb–O": 2.71, "Rb–Br": 3.48}, "neighbours": {"Rb": "1 O at 2.71 Å and 4 Br at 3.48 to 3.62 Å [RbOBr₄ square pyramid]", "O": "6 Rb at 2.71 Å", "Br": "8 Rb at 3.48 to 3.62 Å"}, "shortest_distances_of_other_pairs_Å": {"Rb–Rb": 3.8}, "lowest_mixture_of_other_formulas": [{"formula": "Rb6OBr4", "space_group": "R-3c", "share_of_atoms": 0.825, "formation_energy_eV_per_atom": -1.77, "structure_is_from": "the Materials Project"}, {"formula": "Rb9O2", "space_group": "P2_1/m", "share_of_atoms": 0.138, "formation_energy_eV_per_atom": -0.624, "structure_is_from": "the Materials Project"}, {"formula": "Rb", "share_of_atoms": 0.037}], "energy_above_that_mixture_meV_per_atom": 12}, "notes_on_the_results": {"notes": ["The hull is built from a list of measured and predicted phases of these elements, in the same method. Most of those were relaxed by a learned potential and then loosely by DFT, which in a few left the potential's cell as it was. Unlike the crystal, the competing phases and elements weren't searched for opposed orders of spins that no one atom holds, which could lower some of them.", "The relaxed crystal is itself among the listed phases, one from Alexandria.", "Each spin is spread over several atoms or lies between them. The spin density's absolute value adds up to 0.89 μB per formula unit, and the moments within atomic spheres, without their signs, to 0.06. The state that counts as parallel spins has a net moment of 0.98 μB per formula unit.", "The band gap is indirect, from the zone-boundary point k = (0, 1, 0.5) to the zone-boundary point k = (0.5, 0, 0.5). The least direct gap lies at the zone-boundary point k = (0.5, 0, 0.5). Here k is in the reciprocal axes of the conventional cell."], "on_the_method": {"known_error": "On compounds with a large volume per atom in our tests, it missed measured formation enthalpies by 0.06 eV per atom and volumes by 1.7% on average. Its competing phases and elements may have used any of our builds. Put on one zero, their energies agreed within 0.13 meV per atom in nine of ten, but about one magnetic run in fifty ended in another state."}}, "run_times": {"relaxation_and_ground_state": ["The learned potential PET-MAD, first guess at the structure, which DFT may not use (20 atoms): 10 s on 4 vCPUs (AMD EPYC).", "r²SCAN+rVV10 single point, 5 runs (20 atoms): from 25 s (54 k-points, light settings) to 86 s (54 k-points, spin-polarised, light settings) on 4 vCPUs (Intel Xeon), summing to 4.9 min.", "r²SCAN+rVV10 single point, 2 runs (20 atoms, 54 k-points, spin-polarised, light settings): 3 to 4 s each on one H100 GPU.", "r²SCAN+rVV10 single point, 2 runs (20 atoms, 54 k-points, spin-polarised, light settings): 26 to 29 s each on 16 vCPUs.", "r²SCAN+rVV10 relaxation, 2 runs (20 atoms, 54 k-points, 5 steps): 11 s and 37 s (spin-polarised) on 16 vCPUs.", "r²SCAN+rVV10 relaxation, 3 runs (20 atoms, 128 k-points): from 3 s (2 steps) to 4 s (4 steps) on one H100 GPU, summing to 11 s.", "r²SCAN+rVV10 single point, 12 runs (spin-polarised): from 13 s (20 atoms, 20 k-points, light settings) to 8.4 min (20 atoms, 128 k-points) on 4 vCPUs (Intel Xeon), summing to 19 min.", "r²SCAN+rVV10 single point, 7 runs (40 atoms, spin-polarised): from 52 s to 9.1 min (both of those: 16 k-points, light settings) on 16 vCPUs (Intel Xeon), summing to 34 min.", "r²SCAN+rVV10 relaxation (20 atoms, 128 k-points, spin-polarised, 2 steps): 74 s on 16 vCPUs (Intel Xeon).", "r²SCAN+rVV10 single point with band energies, 2 runs (20 atoms, 128 k-points, spin-polarised): 54 s (bands at 42 k-points) and 1.8 min (bands at 31 k-points) on 16 vCPUs (Intel Xeon).", "r²SCAN+rVV10 single point with band energies (20 atoms, 128 k-points, bands at 11 k-points, spin-polarised): 2.3 min on 4 vCPUs (Intel Xeon).", "Together these used 12 vCPU-hours and 18 s of an H100."]}}